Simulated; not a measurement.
{"formula": "Cm2(CN2)NCl", "space_group": "Cmmm", "property": "band gap", "method": {"name": "HSE06, without phonons or spin–orbit coupling, but for the values that name the coupling", "program": "dft", "known_error": "We have no test on such magnets, and in our tests on four magnetic dioxides of actinides HSE06 missed the measured gap by 0.3 eV on average."}, "notes": ["Whether the gap is direct is judged in the zone of the magnetic cell, which is twice as large as the crystal's primitive cell and folds its bands.", "That is with the moments along c, and is only an estimate, since a magnet's band edges may be other states in the two methods.", "The remaining notes are on the crystal's structure and ground state.", "Nearly all the compounds of Cm from which the hull is built are copies of like elements' compounds, so a missing competing phase is likelier than usual.", "r²SCAN can choose the wrong magnetic order, or give one to a crystal that really has none."], "values": {"band_gap_eV": 2.58, "gap_type": "indirect", "least_direct_gap_eV": 2.64, "band_gap_with_spin_orbit_eV": 2.48}, "structure": {"cell": {"a": 9.31, "b": 13.173, "c": 3.795}, "sites": [["Cm", "4g", 0.2116, 0, 0], ["Cm", "4j", 0, 0.3647, 0.5], ["C", "4e", 0.25, 0.25, 0], ["N", "4h", 0.3449, 0, 0.5], ["N", "8p", 0.1719, 0.3248, 0], ["Cl", "4j", 0, 0.1235, 0.5]], "relaxed_in": "r²SCAN", "starting_structure": "a guess, made by putting other elements into another crystal's structure, with its cell estimated from like compounds, by learned potentials and a fit to DFT's volumes"}, "ground_state": {"method": "r²SCAN", "program": "dft", "energy_above_hull_meV_per_atom": 0, "band_gap_eV": 1.83, "band_gap_with_spin_orbit_eV": 1.73, "magnetic_order": "antiferromagnetic"}, "notes_on_the_results": {"notes": ["The gap with spin–orbit coupling is HSE06's, less the 0.10 eV that the coupling takes from the gap in r²SCAN on this structure."]}, "run_times": {"this_property": ["HSE06 single point with band energies (28 atoms, 16 k-points, bands at 3 k-points, spin-polarised): 13 min on 16 vCPUs (Intel Xeon)."]}}